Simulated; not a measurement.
{"material": "amorphous Ga₃₀Ge₁₀Te₄₄Se₁₆", "nominal_atomic_percent": {"Ga": 30.0, "Ge": 10.0, "Se": 16.0, "Te": 44.0}, "how_its_cells_were_made": "A learned potential (a NEP) cooled 6 melts of about 100 atoms (starting temperature 1200 K) at 0.7 K/ps, under 0.3 GPa, and another, PET-MAD, annealed them. VASP, in r²SCAN+rVV10 without spin, then relaxed each glass's atoms and volume at 0 K. The melts were cooled under a load, which was chosen to bring six trial glasses near their measured densities. So fast a quench leaves more disorder than a real glass has, and the composition may really crystallise or unmix.", "cell": "Number 1 of 6. One cell's values scatter about the glass's.", "atoms_in_the_cell": {"Ga": 30, "Ge": 10, "Se": 16, "Te": 44}, "structure": {"method": "A learned potential's quench, last relaxed in r²SCAN+rVV10 by our DFT code.", "cubic_cell_side_angstrom": 14.617, "positions_angstrom": {"Ga": [[11.9, 7.48, 0.21], [3.46, 13.79, 1.69], [9.12, 6.07, 12.54], [2.83, 5.74, 0.36], [4.12, 2.18, 14.37], [10.65, 11.43, 9.45], [5.69, 5.39, 8.06], [12.28, 8.72, 6.83], [9.28, 8.52, 4.75], [4.13, 2.29, 7.35], [5.06, 0.64, 10.75], [2.22, 10.47, 10.92], [8.47, 13.44, 12.38], [7.93, 7.84, 1.21], [7.44, 2.87, 11.86], [0.33, 6.42, 12.9], [11.42, 0.38, 0.87], [4.2, 8.73, 8.65], [9.32, 10.13, 12.81], [11.43, 4.87, 6.55], [1.44, 9.4, 6.91], [11.27, 1.14, 4.92], [0.99, 9.08, 0.67], [13.15, 2.77, 7.86], [0.22, 0.59, 0.77], [14.0, 12.01, 8.68], [0.38, 5.84, 2.28], [2.31, 13.81, 12.56], [13.68, 3.0, 3.89], [13.48, 9.05, 3.81]], "Ge": [[8.37, 7.91, 8.96], [12.7, 0.13, 10.79], [7.58, 14.5, 3.62], [13.75, 3.13, 11.91], [6.57, 10.77, 3.11], [3.87, 12.68, 7.57], [10.93, 4.35, 10.13], [5.54, 14.08, 4.89], [4.4, 5.98, 5.16], [5.93, 3.5, 4.98]], "Se": [[4.58, 13.45, 12.15], [5.92, 9.14, 1.53], [1.03, 4.26, 3.9], [1.53, 0.18, 2.69], [2.21, 7.45, 2.03], [13.67, 4.99, 7.26], [13.86, 8.49, 13.68], [14.39, 7.94, 5.87], [8.41, 4.71, 10.59], [7.5, 10.15, 5.21], [10.43, 7.12, 6.78], [14.3, 1.79, 9.74], [0.55, 4.77, 0.08], [10.67, 2.99, 7.98], [5.27, 0.38, 0.81], [6.61, 6.48, 6.16]], "Te": [[8.44, 10.6, 8.46], [7.72, 2.45, 3.32], [6.57, 13.51, 7.14], [13.03, 2.45, 1.3], [11.16, 5.21, 13.9], [4.38, 4.09, 1.47], [9.96, 8.15, 11.2], [11.35, 10.26, 4.9], [10.82, 12.19, 11.99], [11.87, 13.57, 8.36], [8.96, 0.46, 14.55], [0.96, 11.96, 6.65], [12.62, 6.82, 2.7], [12.73, 9.71, 9.25], [7.06, 11.33, 12.97], [2.1, 12.25, 0.02], [9.39, 13.9, 5.52], [11.09, 3.69, 4.17], [3.13, 4.76, 7.47], [3.16, 0.41, 8.91], [0.4, 12.34, 11.21], [11.08, 2.13, 11.7], [4.21, 12.09, 3.75], [11.43, 13.74, 3.22], [13.76, 1.11, 5.83], [1.62, 8.36, 9.41], [2.97, 6.8, 12.59], [4.54, 11.13, 9.75], [1.66, 1.59, 13.34], [7.75, 0.57, 10.47], [10.09, 9.39, 0.61], [3.0, 9.67, 13.48], [7.81, 12.66, 1.78], [6.67, 2.92, 7.67], [7.99, 3.17, 14.37], [4.78, 3.05, 11.8], [3.95, 1.56, 4.79], [6.97, 6.19, 13.98], [8.83, 6.53, 3.21], [5.79, 7.16, 10.03], [0.19, 10.76, 2.47], [13.17, 13.41, 14.46], [14.07, 5.48, 10.7], [3.83, 8.75, 6.05]]}}, "density": {"method": "The volume that VASP's r²SCAN+rVV10 gave after the learned potential's quench.", "known_error": "It was about 4% under the measured density in 32 chalcogenide glasses and films.", "g_per_cm3": 5.16}, "thermal_conductivity": {"method": "Calculated by the harmonic theory of Allen and Feldman, in r²SCAN+rVV10 without spin, by our plane-wave PAW DFT code. That relaxed the cell's atoms again at its volume, to 0.003 eV/Å, and found its force constants by perturbation theory, at 420 eV and Γ. They were interpolated to 4×4×4 wavevectors, with the long-ranged forces of the Born charges. A mode's diffusivity sums its couplings to the others by the heat flux, and we gave that sum's delta function a Gaussian's standard deviation of 0.38 meV, which is four spacings of the lower half of the modes. The modes have Bose–Einstein statistics, and the structure is frozen at every temperature. Anharmonicity, the long free paths of sound waves, any electrons' heat and a film's interfaces are left out.", "known_error": "It usually reads low, and it failed its check on changes. For about 35 chalcogenide glasses and films at room temperature, it gave a median of about 0.75 of the measured value, and 0.6 to 1.15 for eight in ten. Most bulk selenides read about 0.7, as did Ge₂Sb₂Te₅, the best-measured film, while one laboratory's films and two Te-rich glasses mostly read high. It followed the changes among bulk Ge–Ga–Se glasses, but among like tellurides it did worse than assuming none. Other temperatures are unchecked, and many such glasses soften or crystallise below 600 K.", "at_300_k_w_per_m_k": 0.158, "along_x_y_and_z_at_300_k_w_per_m_k": [0.149, 0.174, 0.152], "by_temperature_w_per_m_k": {"100 K": 0.144, "150 K": 0.152, "200 K": 0.156, "250 K": 0.157, "300 K": 0.158, "400 K": 0.159, "500 K": 0.16, "600 K": 0.16}}, "dielectric_response": {"method": "Perturbation theory in r²SCAN+rVV10 by our DFT code, on one shifted k-point, with the ions' part from the harmonic modes at Γ. One soft mode can dominate that part in a cell.", "known_error": "These weren't checked against measurements, and defect levels in a quenched cell's gap can inflate them. In 99 chalcogenide cells the electronic constant was a median 6% above that of a method in VASP, and the static one 9%. In this cell, the program warned that the k-points may be too few for this response.", "electronic_dielectric_constant": 10.2, "static_dielectric_constant": 20.5, "mean_born_charges_e": {"Ga": 2.43, "Ge": 2.03, "Se": -2.0, "Te": -1.39}}, "run_times": ["r²SCAN+rVV10 relaxation, perturbation theory with a field and Allen–Feldman sums in our DFT code (100 atoms): 3,659 s on 16 vCPUs (AMD EPYC)."]}